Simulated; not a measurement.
{"formula": "ZrTi2Ni2Pd2As4", "space_group": "Pm", "property": "electric field gradients and quadrupole couplings", "method": {"name": "r²SCAN", "program": "our DFT code", "known_error": "In our tests on 74 crystals, 83 quadrupole couplings of various elements lay typically 10% from the measured ones, and within 25% four times in five, though small ones can be far off."}, "notes": ["The gradients are for atoms at rest. Vzz is the tensor's principal value of largest size. A coupling is the size of eQVzz/h, for the isotope's tabulated quadrupole moment Q (Stone, IAEA, INDC(NDS)-0833, 2021). A site's number counts its element's sites in the structure's order."], "caution": "Some of these results are doubtful; see the notes after them.", "values": {"sites": {"Zr": {"Vzz_1e21_V_per_m2": -2.32, "asymmetry": 0.67, "isotope": "91Zr", "quadrupole_coupling_size_MHz": 9.86, "highest_NQR_line_MHz": 2.75}, "Ti1": {"Vzz_1e21_V_per_m2": -2.21, "asymmetry": 0.46, "isotope": "49Ti", "quadrupole_coupling_size_MHz": 13.2, "highest_NQR_line_MHz": 2.76}, "Ti2": {"Vzz_1e21_V_per_m2": 3.13, "asymmetry": 0.69, "isotope": "49Ti", "quadrupole_coupling_size_MHz": 18.7, "highest_NQR_line_MHz": 3.81}, "Ni1": {"Vzz_1e21_V_per_m2": -2.16, "asymmetry": 0.38, "isotope": "61Ni", "quadrupole_coupling_size_MHz": 8.45, "highest_NQR_line_MHz": 4.33}, "Ni2": {"Vzz_1e21_V_per_m2": 3.55, "asymmetry": 0.18, "isotope": "61Ni", "quadrupole_coupling_size_MHz": 13.9, "highest_NQR_line_MHz": 6.99}, "Pd1": {"Vzz_1e21_V_per_m2": null}, "Pd2": {"Vzz_1e21_V_per_m2": null}, "As1": {"Vzz_1e21_V_per_m2": -2.64, "asymmetry": 0.98, "isotope": "75As", "quadrupole_coupling_size_MHz": 19.9, "highest_NQR_line_MHz": 11.4}, "As2": {"Vzz_1e21_V_per_m2": -10.7, "asymmetry": 0.81, "Vzz_axis": "towards a neighbouring Ti", "isotope": "75As", "quadrupole_coupling_size_MHz": 80.3, "highest_NQR_line_MHz": 44.3}, "As3": {"Vzz_1e21_V_per_m2": 10.4, "asymmetry": 0.25, "Vzz_axis": "towards a neighbouring Pd", "isotope": "75As", "quadrupole_coupling_size_MHz": 78.5, "highest_NQR_line_MHz": 39.7}, "As4": {"Vzz_1e21_V_per_m2": 6.78, "asymmetry": 0.17, "Vzz_axis": "towards a neighbouring Ni", "isotope": "75As", "quadrupole_coupling_size_MHz": 51.0, "highest_NQR_line_MHz": 25.6}}}, "structure": {"cell": {"a": 6.422, "b": 3.778, "c": 7.311, "beta": 90.25}, "sites": [["Zr", "1a", 0, 0, 0], ["Ti", "1a", 0.4936, 0, 0.8685], ["Ti", "1b", 0.9278, 0.5, 0.3863], ["Ni", "1a", 0.0849, 0, 0.6343], ["Ni", "1b", 0.8443, 0.5, 0.7438], ["Pd", "1a", 0.6063, 0, 0.2645], ["Pd", "1b", 0.3095, 0.5, 0.1285], ["As", "1a", 0.2051, 0, 0.3373], ["As", "1a", 0.7089, 0, 0.5856], ["As", "1b", 0.2259, 0.5, 0.7811], ["As", "1b", 0.7065, 0.5, 0.0512]], "relaxed_in": "r²SCAN", "starting_structure": "a calculated one from the Open Quantum Materials Database"}, "ground_state": {"method": "r²SCAN", "program": "our DFT code", "energy_above_hull_meV_per_atom": 20, "magnetic_order": "none"}, "notes_on_the_results": {"notes": ["In 10²¹ V/m², Vzz comes out as −3.56 (asymmetry 0.56) at Pd1 and +1.43 (asymmetry 0.60) at Pd2. That isn't given as a value, since it's what is left of large parts that cancel, on which our codes have disagreed.", "By Löwdin's projections, As2's p orbital along the axis of Vzz holds 1.35 electrons, and the two across it 1.26 each on average; As3's p orbital along the axis of Vzz holds 1.23 electrons, and the two across it 1.33 each on average; As4's p orbital along the axis of Vzz holds 1.29 electrons, and the two across it 1.32 each on average. These counts move charge from anions to cations, so they compare only between sites with like neighbours, and to about 0.03 electron. In our tests an imbalance of under 0.2 electron followed the gradient poorly.", "The gradient at Ni1 and Ni2 is less sure than the known error says. In our repeats of gradients over 0.3 × 10²¹ V/m² that passed our other checks, our DFT code's and VASP's sizes differed by over a quarter at 17 of 48 sites of Ni and 12 of 44 of Ir, against 4% of all others.", "At Zr, Ti1, Ti2, Ni1 and Ni2, a coarser mesh of k-points may change the gradient by up to a quarter, or by 0.04 × 10²¹ V/m² where it is small.", "Where the asymmetry is near 1, Vzz's sign and axis say little."]}, "run_times": {"this_property": ["Our DFT code, r²SCAN single point with electric field gradients, 2 runs (11 atoms): 31 s (500 k-points) and 52 s (1,008 k-points) on 16 vCPUs (AMD EPYC).", "Our DFT code, r²SCAN single point (11 atoms, 500 k-points): 43 s on 16 vCPUs (AMD EPYC).", "Together these used 34 vCPU-minutes."]}}